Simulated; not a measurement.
{"formula": "In2MoO4(TeO3)2", "space_group": "P2_1/c", "property": "effective masses", "method": {"name": "r²SCAN+rVV10 without spin–orbit coupling or phonons, as the bare bands' conductivity masses, averaged over each edge's carriers at 300 K", "program": "The DFT code and BoltzTraP2 26.3.1"}, "notes": ["A carrier's mass is the harmonic mean over directions.", "The distance to the next band is the least at one k-point, among the states within 0.1 eV of the edge.", "Coordinates of k are in the reciprocal axes of the conventional cell.", "The remaining notes are on the crystal's structure and ground state.", "In a wide-gap oxide of Ti, V, Nb, Ta, Mo or W, the gap in r²SCAN+rVV10 is typically 0 to 15% below the measured edge of absorption, by our tests."], "caution": "Some of these results are doubtful; see the notes after them.", "values": {"electron_mass_mₑ": 1.5, "electron_masses_by_direction_mₑ": {"at 7° from c": 0.95, "along b": 1.2, "at 7° from the normal to the bc plane": 10}, "electron_density_of_states_mass_mₑ": 2.5, "effective_density_of_conduction_states_at_300_K_per_cm3": 9.7e+19, "conduction_bottom_at": "Γ", "distance_to_the_next_conduction_band_eV": 0.0, "hole_mass_mₑ": 12, "hole_masses_by_direction_mₑ": {"along b": 7.9, "at 15° from c": 11, "at 15° from the normal to the bc plane": 28}, "hole_density_of_states_mass_mₑ": 11, "effective_density_of_valence_states_at_300_K_per_cm3": 9.7e+20, "valence_top_at": "zone-boundary point k = (0.5, 0.5, 0)", "distance_to_the_next_valence_band_eV": 0.0}, "structure": {"cell": {"a": 11.97, "b": 5.342, "c": 16.881, "beta": 131.83}, "sites": [["In", "4e", 0.0312, 0.2079, 0.1863], ["In", "4e", 0.1811, 0.7408, 0.1252], ["Mo", "4e", 0.3304, 0.7303, 0.3924], ["Te", "4e", 0.1879, 0.1945, 0.4657], ["Te", "4e", 0.3923, 0.2346, 0.7649], ["O", "4e", 0.0163, 0.1044, 0.9153], ["O", "4e", 0.0824, 0.0486, 0.3256], ["O", "4e", 0.1023, 0.5926, 0.9791], ["O", "4e", 0.189, 0.5306, 0.3732], ["O", "4e", 0.2067, 0.0759, 0.7186], ["O", "4e", 0.2549, 0.5686, 0.779], ["O", "4e", 0.2757, 0.0848, 0.134], ["O", "4e", 0.393, 0.5825, 0.9989], ["O", "4e", 0.3973, 0.5571, 0.2021], ["O", "4e", 0.48, 0.5783, 0.418]], "relaxed_in": "r²SCAN+rVV10", "starting_structure": "a measured one from the Crystallography Open Database"}, "ground_state": {"method": "r²SCAN+rVV10", "program": "dft", "energy_above_hull_meV_per_atom": 0, "magnetic_order": "none"}, "notes_on_the_results": {"notes": ["Two bands meet at the valence top."], "on_the_method": {"known_error": "We have no test on bands as narrow as its holes', whose masses depend strongly on the functional, and whose real carriers often hop as small polarons, while in our tests the electrons' masses of 12 semiconductors were 8% off HSE06's."}}, "run_times": {"this_property": ["r²SCAN+rVV10 single point with band energies, 7 runs (60 atoms, 12 k-points): from 48 s (bands at 1 k-point) to 13 min (bands at 320 k-points) on 16 vCPUs, summing to 48 min.", "BoltzTraP2, band interpolation and Boltzmann transport (60 atoms, 13 bands, 526 irreducible k-points): 17 s on 4 vCPUs (AMD EPYC).", "Together these used 13 vCPU-hours."]}}